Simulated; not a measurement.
{"formula": "CuMgP4O12", "space_group": "C2/c", "property": "orbital make-up of the electronic states", "method": {"name": "r²SCAN+U (U = 3 eV on Cu), with Löwdin's projections of the states", "program": "our DFT code", "known_error": "In our tests on eleven compounds of Cr to Ni, VASP's U, which acts on other orbitals than our DFT code's, gave the d states 1 to 9 points more of the valence edge, in one made the lowest empty state another band's, and moved the d states' centre up by up to 0.4 eV and the anion's p down by up to 0.6 in the five where those were compared, while another choice of orbitals often changes a share by 10 to 60% of itself."}, "notes": ["Our DFT code projects the states on free atoms' orbitals, made orthogonal by Löwdin's method, and our own script averages over energy, so counts and shares are approximate.", "A shell's centre is the mean energy of the middle 80% of its filled states, over all its element's atoms, and its marks are the means around their 10% and 90% points. Its count includes its share of the bonds, so a formally empty shell has one too.", "Energies are from the valence-band top, and states are counted down to −12 eV. A shell may have gaps between its marks, so its centre is a mean and needn't be a level. Weight in a distant band can pull a mark far out, and the centre too.", "The U lowers the filled states of the shell that it acts on and raises the empty ones, so these figures depend on its size.", "The shares of the highest filled and the lowest empty state are means over any states that are degenerate with them. Those within 0.3 eV can differ, since a flatter band nearby can outweigh that state.", "The rest of the states lies in shells that aren't named, such as most elements' outer s, or in no orbital, as between the atoms. Most metals' empty p shells aren't projected on, so their neighbours' counts and shares take in part of that weight.", "The remaining notes are on the crystal's structure and ground state.", "In our tests on ten oxides and oxychlorides of divalent Cu, the gap in r²SCAN with a U missed measured ones by 0.4 eV on average, and was from 1.0 too narrow to 0.4 too wide.", "r²SCAN+U can choose the wrong magnetic order, or give one to a crystal that really has none."], "caution": "Some of these results are doubtful; see the notes after them.", "values": {"filled_shells": {"Cu 3d": {"electrons_per_atom": 9.1, "centre_eV": -3.23, "lower_mark_eV": -5.5, "upper_mark_eV": -1.1}, "P 3p": {"electrons_per_atom": 1.1, "centre_eV": -6.25, "lower_mark_eV": -10.6, "upper_mark_eV": -2.1}, "O 2p": {"electrons_per_atom": 5.1, "centre_eV": -3.41, "lower_mark_eV": -7.8, "upper_mark_eV": -0.9}}, "shares_within_0.3_eV_of_the_valence_band_top_percent": {"O 2p": 61, "Cu 3d": 35, "P 3p": 1, "the rest": 3}, "shares_within_0.3_eV_of_the_conduction_band_bottom_percent": {"Cu 3d": 76, "O 2p": 15, "P 3p": 1, "the rest": 7}, "shares_of_the_highest_filled_state_percent": {"O 2p": 63, "Cu 3d": 33, "P 3p": 1, "the rest": 3}, "shares_of_the_lowest_empty_state_percent": {"Cu 3d": 77, "O 2p": 14, "P 3p": 1, "the rest": 8}, "other_spins_edge_below_the_valence_band_top_eV": 0.26, "other_spins_edge_above_the_conduction_band_bottom_eV": 3.37, "top_and_bottom_have_opposite_spins": false}, "structure": {"cell": {"a": 11.629, "b": 8.337, "c": 9.897, "beta": 119.07}, "sites": [["Cu", "4c", 0.25, 0.25, 0], ["Mg", "4e", 0, 0.5478, 0.25], ["P", "8f", 0.01, 0.2379, 0.4783], ["P", "8f", 0.1962, 0.0102, 0.7064], ["O", "8f", 0.0362, 0.3775, 0.4074], ["O", "8f", 0.0523, 0.2632, 0.9201], ["O", "8f", 0.0749, 0.1097, 0.1531], ["O", "8f", 0.1452, 0.1442, 0.5745], ["O", "8f", 0.1943, 0.4254, 0.8022], ["O", "8f", 0.2217, 0.0781, 0.8563]], "relaxed_in": "r²SCAN+U (U = 3 eV on Cu)", "starting_structure": "a calculated one from the Materials Project"}, "ground_state": {"method": "r²SCAN+U", "program": "our DFT code", "energy_above_hull_meV_per_atom": 3, "magnetic_order": "ferromagnetic", "kind_of_order_is_decided_in_this_method": false}, "notes_on_the_results": {"notes": ["What a shell has below the lowest energy that is counted, as in the 2s bands of N, O and F, is left out, so its count can be short. That limit may run through a band here, so the marks and centres of P 3p may depend on it.", "The remaining notes are on the crystal's structure and ground state.", "The magnetic order is undecided, since the lowest states are too close to rank with confidence.", "The electrons with a U may settle in several states, and this is the lowest that a search found in this cell."]}, "run_times": {"this_property": ["Our DFT code, r²SCAN+U single point with density of states (36 atoms, 4×4×4 k-mesh, 9×9×9 k-mesh for the density of states, spin-polarised): 16 min on 16 vCPUs (AMD EPYC)."]}}